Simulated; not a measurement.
{"material": "CaPb₃ on ZnO(10-10)", "family": "contacts to zinc oxide and gallium oxide", "design": {"semiconductor": "ZnO", "face": "(10-10)", "contact": "CaPb3"}, "name": "CaPb₃ on ZnO(10-10)", "semiconductor": "ZnO", "semiconductor_face": "(10-10)", "contact": "CaPb3", "contact_structure": "relaxed from COD 5910096", "contact_space_group": "Pm-3m", "spin": "none, so any magnetic order is left out", "terminating_element": null, "segregated_element": null, "method": "Periodic cells of alternating semiconductor and contact, each with two interfaces and its own orientation of the contact, which takes the strain. The learned potential PET-MAD chose each cell's endings and arrangement. Our DFT code then relaxed all but the semiconductor's middle in r²SCAN (PAW, 480 eV). A barrier joins r²SCAN's Fermi level to the bulk's HSE06 band edges through the electrostatic potential in that middle, with spin–orbit coupling in the valence edge. It and the interface energy are means of the cell's two interfaces. The interface energy is against the bulk semiconductor and the strained contact, whose strain energy is the learned potential's, at the chemical potentials given, which are in the middle of any range that is left free, and against the pure element for any added atoms. That with no reservoir has each cell at the potentials that favour it least, of those that the two crystals allow. A relaxation has settled once its forces are under 0.12 eV/Å and the next step promises under 0.03 eV, or once they are under 0.35 eV/Å and two steps have gained under 0.03 eV.", "check_against_measurements": {"summary": "This method failed its comparison with measurements on such contacts. Against published electron barriers of 28 contacts on ZnO and β-Ga₂O₃, it was 0.57 eV off (root mean square), and 0.28 eV too low on average. The difference between two contacts was 0.75 eV off, which is worse than the 0.25 eV of predicting none, as it makes barriers vary with the metal far more than measured ones do. Compounds and interface energies are unchecked. That comparison came before the search was made to favour stoichiometric faces, and a rerun of most of its cases was still worse than predicting none. The calculated gaps of ZnO and β-Ga₂O₃ are only 2.50 and 4.19 eV, against a measured 3.35 (as quoted in Allen's thesis, University of Canterbury, 2008) and 4.88 (as quoted by Mock et al., Physical Review B 96, 245205, 2017), so hole barriers are probably too low. So these values are this method's, and aren't known to be a real contact's.", "properties": {}}, "notes": ["every interface is clean and at 0 K; the search lets the outer 3 to 4 Å of each crystal mix, which for a reactive metal can take up most or all of the contact, as that may be only 11 Å thick", "the search is short and can miss the lowest arrangement, and the barriers have no image lowering or band bending", "the k-mesh is shifted to leave out the zone's centre, so states at a band's very edge aren't sampled; a negative barrier means that the Fermi level lies in the band, and its size is rough", "VASP supplied the band edges' small steps from the k-mesh to the true extrema, and the spin–orbit shift", "in choosing the cells, any more or less O than a stoichiometric face has was priced at whichever end of the semiconductor's range of chemical potentials favours it least"], "caution": "Some of these results are doubtful; see the notes after them.", "electron_barrier_eV": -0.04, "hole_barrier_eV": 2.54, "hse06_band_gap_eV": 2.5, "interface_energy_J_per_m2": -1.64, "interface_energy_with_no_reservoir_J_per_m2": -0.04, "values_are": "means over the cells", "cells_without_a_result": 0, "barrier_standard_error_eV": 0.48, "barrier_standard_error_is": "from the difference between a cell's two interfaces", "chemical_potentials_against_the_elements_eV": {"Zn": -1.64, "O": -1.64, "Ca": -0.8, "Pb": -0.27}, "cells": [{"contact_face": "(110)", "contact_strains_percent": [6.3, -6.8], "area_angstrom2": 33.8, "formula": "Ca8O32Pb11Zn30", "electron_barrier_eV": -0.04, "hole_barrier_eV": 2.54, "interface_energy_J_per_m2": -1.64, "rough_electron_barriers_at_the_semiconductors_upper_and_lower_faces_from_the_field_in_its_middle_eV": [-0.52, 0.44], "k_mesh": [6, 4, 1], "largest_force_eV_per_angstrom": 0.069, "relaxation_settled": true, "thickest_mixed_layer_angstrom": 0.1, "contact_atoms": 19, "contact_atoms_over_3.6_angstrom_from_the_semiconductors": 12, "structure_from_the_learned_potential": {"lattice_angstrom": [[0.0, 5.226, 0.0], [-6.478, 0.0, 0.0], [1.914, -2.596, 37.923]], "species": ["Pb", "Pb", "Ca", "Ca", "O", "Zn", "O", "Zn", "O", "O", "Zn", "O", "Zn", "Zn", "O", "O", "O", "Zn", "Zn", "Zn", "O", "Zn", "O", "Zn", "O", "Zn", "O", "Zn", "O", "Zn", "O", "Zn", "O", "Zn", "O", "Zn", "O", "Zn", "O", "Zn", "O", "Zn", "O", "Zn", "O", "Zn", "O", "Zn", "O", "Zn", "O", "Zn", "Zn", "O", "O", "Zn", "Zn", "O", "O", "Zn", "Zn", "O", "O", "O", "Ca", "Zn", "O", "Ca", "Ca", "Pb", "Pb", "Pb", "Ca", "Pb", "Pb", "Pb", "Ca", "Pb", "Pb", "Pb", "Ca"], "cartesian_positions_angstrom": [[-4.631, 0.18, -13.879], [-1.329, 0.2, -13.31], [-2.989, 2.763, -11.98], [-4.946, 5.246, -10.555], [-4.734, 2.942, -10.458], [-1.667, 5.188, -10.355], [-1.685, 3.202, -10.259], [-6.466, 2.596, -9.451], [-0.145, 0.62, -9.338], [-3.209, 0.579, -9.324], [-3.238, 2.55, -9.162], [-6.46, 3.222, -7.559], [-0.026, 5.209, -7.477], [-3.236, 5.218, -7.435], [-3.238, 3.24, -7.387], [-4.88, 0.62, -6.557], [-1.618, 0.629, -6.527], [-1.569, 2.606, -6.531], [-4.895, 2.601, -6.519], [-4.86, 0.007, -4.664], [-4.862, 3.251, -4.673], [-1.619, 0.001, -4.651], [-1.613, 3.247, -4.678], [0.0, 2.62, -3.74], [0.0, 0.64, -3.74], [-3.239, 2.62, -3.74], [-3.239, 0.64, -3.74], [-3.239, 0.008, -1.87], [-3.239, 3.253, -1.87], [0.0, 0.008, -1.87], [0.0, 3.253, -1.87], [-4.858, 2.62, -0.935], [-4.858, 0.64, -0.935], [-1.619, 2.62, -0.935], [-1.619, 0.64, -0.935], [-1.619, 0.008, 0.935], [-1.619, 3.253, 0.935], [-4.858, 0.008, 0.935], [-4.858, 3.253, 0.935], [-3.239, 2.62, 1.87], [-3.239, 0.64, 1.87], [0.0, 2.62, 1.87], [0.0, 0.64, 1.87], [0.0, 0.008, 3.74], [0.0, 3.253, 3.74], [-3.239, 0.008, 3.74], [-3.239, 3.253, 3.74], [-1.619, 2.617, 4.654], [-1.619, 0.633, 4.7], [-4.858, 2.612, 4.63], [-4.859, 0.634, 4.691], [-4.863, 5.202, 6.513], [-1.616, 5.196, 6.526], [-4.858, 3.231, 6.517], [-1.618, 3.217, 6.567], [-3.262, 2.59, 7.438], [-6.453, 2.588, 7.444], [-3.238, 0.604, 7.494], [-6.48, 0.6, 7.509], [-3.314, 5.137, 9.273], [-6.412, 5.142, 9.299], [-3.365, 3.18, 9.326], [-6.347, 3.181, 9.328], [-4.858, 0.485, 10.471], [-1.617, 2.65, 10.486], [-4.856, 2.617, 10.516], [-1.616, 0.264, 10.587], [-3.3, 0.178, 12.181], [-6.44, 0.189, 12.273], [-4.907, 2.825, 13.353], [-1.778, 2.808, 13.842], [-1.104, 0.196, 15.592], [-4.381, 0.204, 15.729], [-2.611, 2.815, 17.149], [-5.888, 2.813, 17.499], [-4.385, 0.185, 19.196], [-1.155, 0.197, 19.075], [-5.95, 2.808, 20.76], [-2.724, 2.811, 20.841], [-1.175, 0.168, 22.61], [-4.465, 0.209, 22.678]]}, "structure_relaxed_in_r2scan": {"lattice_angstrom": [[0.0, 5.226, 0.0], [-6.478, 0.0, 0.0], [1.971, -2.608, 37.867]], "species": ["Pb", "Pb", "Ca", "Ca", "O", "Zn", "O", "Zn", "O", "O", "Zn", "O", "Zn", "Zn", "O", "O", "O", "Zn", "Zn", "Zn", "O", "Zn", "O", "Zn", "O", "Zn", "O", "Zn", "O", "Zn", "O", "Zn", "O", "Zn", "O", "Zn", "O", "Zn", "O", "Zn", "O", "Zn", "O", "Zn", "O", "Zn", "O", "Zn", "O", "Zn", "O", "Zn", "Zn", "O", "O", "Zn", "Zn", "O", "O", "Zn", "Zn", "O", "O", "O", "Ca", "Zn", "O", "Ca", "Ca", "Pb", "Pb", "Pb", "Ca", "Pb", "Pb", "Pb", "Ca", "Pb", "Pb", "Pb", "Ca"], "cartesian_positions_angstrom": [[-4.552, 0.197, -13.803], [-1.31, 0.197, -13.383], [-2.963, 2.78, -11.979], [-4.953, 5.264, -10.578], [-4.733, 2.967, -10.441], [-1.669, 5.219, -10.406], [-1.695, 3.229, -10.226], [-6.471, 2.606, -9.481], [-0.148, 0.636, -9.34], [-3.214, 0.598, -9.323], [-3.243, 2.567, -9.162], [-6.461, 3.231, -7.548], [-0.029, 5.217, -7.507], [-3.231, 5.226, -7.463], [-3.242, 3.25, -7.366], [-4.881, 0.623, -6.553], [-1.617, 0.633, -6.52], [-1.568, 2.61, -6.545], [-4.9, 2.604, -6.528], [-4.86, 0.007, -4.684], [-4.863, 3.251, -4.661], [-1.619, 0.001, -4.667], [-1.612, 3.247, -4.668], [0.0, 2.62, -3.74], [0.0, 0.64, -3.74], [-3.239, 2.62, -3.74], [-3.239, 0.64, -3.74], [-3.239, 0.008, -1.87], [-3.239, 3.253, -1.87], [0.0, 0.008, -1.87], [0.0, 3.253, -1.87], [-4.858, 2.62, -0.935], [-4.858, 0.64, -0.935], [-1.619, 2.62, -0.935], [-1.619, 0.64, -0.935], [-1.619, 0.008, 0.935], [-1.619, 3.253, 0.935], [-4.858, 0.008, 0.935], [-4.858, 3.253, 0.935], [-3.239, 2.62, 1.87], [-3.239, 0.64, 1.87], [0.0, 2.62, 1.87], [0.0, 0.64, 1.87], [0.0, 0.008, 3.74], [0.0, 3.253, 3.74], [-3.239, 0.008, 3.74], [-3.239, 3.253, 3.74], [-1.62, 2.618, 4.674], [-1.619, 0.632, 4.693], [-4.858, 2.612, 4.645], [-4.859, 0.633, 4.684], [-4.867, 5.206, 6.528], [-1.62, 5.198, 6.54], [-4.862, 3.233, 6.514], [-1.623, 3.218, 6.57], [-3.271, 2.595, 7.472], [-6.453, 2.592, 7.47], [-3.241, 0.606, 7.503], [-6.484, 0.602, 7.518], [-3.328, 5.141, 9.296], [-6.42, 5.147, 9.326], [-3.377, 3.187, 9.34], [-6.36, 3.189, 9.33], [-4.87, 0.512, 10.462], [-1.623, 2.666, 10.511], [-4.879, 2.629, 10.558], [-1.628, 0.273, 10.574], [-3.317, 0.185, 12.195], [-6.474, 0.196, 12.316], [-4.956, 2.824, 13.418], [-1.78, 2.812, 13.795], [-1.118, 0.19, 15.576], [-4.396, 0.21, 15.688], [-2.574, 2.812, 17.132], [-5.863, 2.818, 17.423], [-4.356, 0.185, 19.133], [-1.152, 0.198, 19.07], [-5.892, 2.813, 20.725], [-2.688, 2.808, 20.869], [-1.146, 0.173, 22.58], [-4.432, 0.211, 22.646]]}}], "notes_on_the_results": {"notes": ["at electron barriers under 0.37 eV the Fermi level is inside r²SCAN's own conduction band, whose electrons may hold the barrier up", "a negative interface energy may mean that the two crystals gain by reacting, or may come from where a free chemical potential was put in its range. The barrier is that of the arrangements found, and another search could give a different one", "the search could add or remove atoms at the chemical potentials given, as if from a reservoir, and the interface energy includes what that gained; had the two crystals been their only source, with pure elements left over, the same cells would give −0.04 J/m², or less if those elements reacted in turn"]}, "run_times": ["structure search with the learned potential PET-MAD, 3 runs (81 to 164 atoms): 303 to 935 s each on 16 vCPUs (AMD EPYC).", "r²SCAN relaxation in our DFT code (81 atoms): 52 s on 16 vCPUs (AMD EPYC).", "r²SCAN single point in our DFT code (81 atoms): 140 s on 16 vCPUs (AMD EPYC)."]}